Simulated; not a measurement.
{"formula": "Cs2Cu3CoF10", "space_group": "P-1", "property": "magnetic ground state among collinear orders", "method": {"name": "r²SCAN+U (U = 3 eV on Cu and 2.3 eV on Co)", "program": "dft", "known_error": "On oxides and halides with a U in our tests, it told rightly whether a magnet has a net moment or is an antiferromagnet in 158 of 184, missed measured ordered moments by 0.3 μB on average, and gave an order to 10 of 11 that really have none. Its competing phases and elements may have used any of our builds. Put on one zero, their energies agreed within 0.13 meV per atom in nine of ten, but about one magnetic run in fifty ended in another state."}, "notes": ["The moments are spins alone, and a site's is that within a sphere whose radius is about 0.4 of its atom's shortest bond.", "A label such as Cu1 counts that element's sites, in the structure's order.", "In our tests on five chlorides and bromides, the gap in r²SCAN with a U was up to 1.5 eV too narrow. We have tested no fluoride, whose gap may be several eV too narrow.", "Where Cu is beyond divalent, the gap and the moments can be false: r²SCAN with a U gave both to LaCuO₃, whose films are paramagnetic metals (Wang et al., arXiv:2504.07369, 2025)."], "caution": "Some of these results are doubtful; see the notes after them.", "values": {"magnetic_order": "ferrimagnetic", "kind_of_order_is_decided_in_this_method": true, "net_moment_μB_per_formula_unit": 0.0, "site_moments_μB": {"Cu1": 0.79, "Cu2": 0.76, "Cu3": 0.8, "Co": -2.61, "F1": 0.06, "F3": 0.03, "F4": 0.08}, "list_of_orders": [{"order": "the ground state's order (spins opposed in none of the Cu1–Cu3 pairs at 3.24 Å, none of the Cu1–Cu2 pairs at 3.40 Å, all of the Co–Cu3 pairs at 3.58 Å, all of the Co–Cu1 pairs at 3.61 Å and all of the Co–Cu2 pairs at 3.65 Å)", "energy_meV_per_magnetic_atom": -15.2}, {"order": "spins opposed in half of the Cu1–Cu3 pairs at 3.24 Å, none of the Cu1–Cu2 pairs at 3.40 Å, half of the Co–Cu3 pairs at 3.58 Å, all of the Co–Cu1 pairs at 3.61 Å and all of the Co–Cu2 pairs at 3.65 Å", "energy_meV_per_magnetic_atom": -13.3}, {"order": "spins opposed in none of the Cu1–Cu3 pairs at 3.24 Å, half of the Cu1–Cu2 pairs at 3.40 Å, all of the Co–Cu3 pairs at 3.58 Å, all of the Co–Cu1 pairs at 3.61 Å and half of the Co–Cu2 pairs at 3.65 Å", "energy_meV_per_magnetic_atom": -13.0}, {"order": "parallel spins", "energy_meV_per_magnetic_atom": 0}]}, "structure": {"cell": {"a": 6.475, "b": 6.795, "c": 7.171, "alpha": 98.37, "beta": 116.39, "gamma": 110.4}, "sites": [["Cs", "2i", 0.2253, 0.367, 0.6306], ["Cu", "1a", 0, 0, 0], ["Cu", "1c", 0, 0.5, 0], ["Cu", "1d", 0.5, 0, 0], ["Co", "1f", 0.5, 0, 0.5], ["F", "2i", 0.1347, 0.7266, 0.9064], ["F", "2i", 0.1846, 0.0302, 0.3019], ["F", "2i", 0.2814, 0.6612, 0.3013], ["F", "2i", 0.3183, 0.1906, 0.0233], ["F", "2i", 0.3505, 0.9502, 0.6939]], "relaxed_in": "r²SCAN+U (U = 3 eV on Cu and 2.3 eV on Co)", "starting_structure": "a calculated one from the Alexandria database"}, "ground_state": {"method": "r²SCAN+U", "program": "dft", "energy_above_hull_meV_per_atom": 1}, "notes_on_the_results": {"notes": ["By their coarse meshes of k-points, the list's energies can be several meV off.", "Spins are parallel out to 3.40 Å, and opposed in all of the Co–Cu3 pairs at 3.59 Å and in all of the Co–Cu1 pairs at 3.61 Å. The pairs that F bridges at over 140° are Cu–F–Cu at 3.79 Å (141°), all parallel.", "This is the lowest state found from 16 collinear starts. The list's distances and energies, per Cu or Co atom, are from rougher runs with fewer k-points, on the structure relaxed from parallel spins. With the two compared states relaxed and with the full k-points, this state lies 15.9 meV per Cu or Co atom below parallel spins. The list leaves out further states, from −12.3 up.", "The electrons with a U may settle in several states, and this is the lowest that a search found in this cell."]}}